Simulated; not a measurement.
{"formula": "SrCrO4", "space_group": "P2_1/c", "property": "relaxed structure and ground state", "method": {"name": "PBEsol", "program": "VASP 6.6.1", "in_general": "The crystal is relaxed with density functional theory in VASP, a plane-wave PAW code, using PBEsol, a GGA functional, with spin. DFT starts from a learned potential's guess (PET-MAD or PET-OMat) where that lies near the starting structure, and from the starting structure too where the guess goes far. A few collinear magnetic orders are tried wherever a moment survives, and the relaxation keeps the starting symmetry unless such an order lowers it. All this is at 0 K, for perfectly ordered crystals, without zero-point energy, spin–orbit coupling, a Hubbard U or long-range dispersion forces. VASP gives the energies, forces and stresses, and our own optimiser moves the atoms and the cell, with the stress corrected for the finite cutoff."}, "values": {"volume_Å3_per_atom": 14.11, "density_g_per_cm3": 3.99, "formation_energy_eV_per_atom": -2.46, "band_gap_eV": 2.8, "least_direct_gap_eV": 2.83, "magnetic_order": "none"}, "structure": {"cell": {"a": 6.679, "b": 7.37, "c": 8.535, "beta": 126.29}, "sites": [["Sr", "4e", 0.1724, 0.158, 0.2735], ["Cr", "4e", 0.3106, 0.6653, 0.1969], ["O", "4e", 0.1165, 0.6613, 0.6183], ["O", "4e", 0.1994, 0.5043, 0.2591], ["O", "4e", 0.3299, 0.5997, 0.0231], ["O", "4e", 0.4068, 0.2222, 0.122]], "relaxed_in": "PBEsol", "starting_structure": "a measured one from the Crystallography Open Database", "before_relaxation": {"space_group": "P2_1/c", "cell": {"a": 6.741, "b": 7.375, "c": 8.591, "beta": 126.77}, "sites": [["Sr", "4e", 0.1699, 0.159, 0.2719], ["Cr", "4e", 0.3108, 0.6649, 0.1977], ["O", "4e", 0.1177, 0.6627, 0.6201], ["O", "4e", 0.2022, 0.5055, 0.2584], ["O", "4e", 0.3275, 0.6012, 0.0256], ["O", "4e", 0.4105, 0.2179, 0.1224]]}}, "measured": ["Measured at an unlisted temperature: a = 6.741 Å, b = 7.375 Å, c = 8.591 Å and β = 126.77° (Effenberger and Pertlik, Zeitschrift für Kristallographie, 1986; COD 9014695). The relaxed volume is 1.0% smaller. In the measured cell, the relaxed fractional coordinates put every atom within 0.04 Å of its measured place."], "notes_on_the_results": {"notes": ["Relaxed SrCrO₄: space group P2_1/c, 24 atoms in the primitive cell, 14.11 Å³ per atom, 3.99 g/cm³", "Neighbours: Sr has 9 O at 2.56 to 2.91 Å [1 more O at 3.29 Å]. Cr has 4 O (2 at 1.64 and 2 at 1.65 Å) [CrO₄ tetrahedron, angles 105 to 112°]. O1 has 1 Cr at 1.65 Å and 3 Sr (1 at 2.62, 1 at 2.70 and 1 at 2.91 Å). O2 has 1 Cr at 1.65 Å and 2 Sr at 2.57 and 2.59 Å. O3 has 1 Cr at 1.64 Å and 2 Sr at 2.57 and 2.72 Å. O4 has 1 Cr at 1.64 Å and 2 Sr at 2.56 and 2.60 Å. The shortest Sr–Cr distance is 3.31 Å.", "Formation energy: −2.460 eV per atom, from fcc Sr (space group Fm-3m), bcc Cr (space group Im-3m) and O₂ molecules.", "Magnetism: no moments survive from a start with parallel spins.", "Band gap (PBEsol): 2.80 eV, indirect, from the zone-boundary point k = (0.5, 0, 0) to a point near k = (0.1, 0.17, 0.13). The least direct gap is 2.83 eV, at a point near k = (0.5, 0.09, 0). Here k is in the reciprocal axes of the conventional cell."]}, "run_times": {"this_calculation": ["The learned potential PET-OMat, first guess at the structure, which DFT may not use (24 atoms): 11 s on 4 vCPUs (AMD EPYC).", "VASP, PBEsol single point, 2 runs (24 atoms): 78 s (16 k-points, spin-polarised, light settings) and 2.3 min (60 k-points) on 32 vCPUs (AMD EPYC).", "The learned potential PET-OMat, finite-difference Hessian to precondition DFT's relaxation (24 atoms): 12 s on 4 vCPUs (AMD EPYC).", "VASP, PBEsol relaxation (24 atoms, 16 k-points, 3 steps): 2.1 min on 32 vCPUs (AMD EPYC).", "VASP, PBEsol single point with band energies (24 atoms, 36 k-points, bands at 151 k-points): 7.5 min on 32 vCPUs (AMD EPYC).", "Together these used 7.1 vCPU-hours."]}}